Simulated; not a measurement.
{"formula": "Pd4Zn5Al", "space_group": "C2/m", "property": "optical response and colour of a metal", "method": {"name": "r²SCAN", "program": "dft", "known_error": "In our tests on 21 metals, its reflectance near 633 nm missed the measured one by 4 percentage points in the median, but by 19 to 28 in copper, TiN and AuAl₂, and in an earlier test by 38 in VN."}, "notes": ["The spectrum is that of independent particles, without local fields or spin–orbit coupling. The free electrons' damping isn't calculated, but taken as 0.1 eV. The transitions between bands are smeared by 0.1 eV, and their lifetimes, which would smooth peaks and dips, are left out.", "A reflectance is a flat surface's at normal incidence, and the colour is that of its mirror reflection in daylight. They and ε are means over polarisations. The film is free-standing and has that mean ε, and the sunlight is AM1.5G. The sphere is far smaller than the wavelength, and a value for a range is a mean over photon energy. The dip is the lowest clear local minimum from 390 to 750 nm, and its place is only rough.", "The lowest plasmon is taken as the first energy at which ε₁ rises through zero with an ε₂ under 2, or under 5 if that zero is sharp. The strongest peak of energy loss can lie far higher. Over 8 eV ε₁ often grazes zero, so the plasmon can be many eV wide, and another zero could have counted. Its energy hasn't been tested against measurement."], "values": {"unscreened_plasma_energy_of_free_electrons_eV": 7.13, "least_unscreened_plasma_energy_over_polarisations_eV": 6.16, "polarisation_of_plasmon_and_onset": "in the direction in which the crystal conducts best", "lowest_plasmon_eV": 12.95, "interband_onset_eV": null, "reflectance_percent": {"450 nm": 39, "550 nm": 65, "633 nm": 85, "650 nm": 87}, "permittivity_at_633_nm": {"ε1": -12, "ε2": 3.8}, "dip_in_reflectance": {"wavelength_nm": 410, "reflectance_percent": 35}, "interband_ε2": {"0.5 eV": 84, "0.75 eV": 47, "1 eV": 25, "1.25 eV": 11, "1.5 eV": 5.8, "2 eV": 3.1, "3 eV": 6.6, "5 eV": 6.5}, "plasmonic_quality_−ε1/ε2_at_633_nm": 3.2, "colour_CIELAB": {"L*": 85, "a*": 7, "b*": 27, "C*": 28}, "sunlight_absorbed_by_an_opaque_piece_percent": 23, "daylight_through_a_10_nm_film_percent": 56, "width_of_hyperbolic_range_eV": 0.0, "absorption_of_a_small_sphere_in_water_um2_per_um3": {"400 to 700 nm": 34, "700 to 1350 nm": 1.4}, "mean_interband_ε2_from_800_to_2500_nm": 30}, "structure": {"cell": {"a": 12.783, "b": 4.29, "c": 5.305, "beta": 105.32}, "sites": [["Pd", "4i", 0.1959, 0, 0.799], ["Pd", "4i", 0.4033, 0, 0.6008], ["Zn", "2a", 0, 0, 0], ["Zn", "4i", 0.2028, 0, 0.3032], ["Zn", "4i", 0.3979, 0, 0.0945], ["Al", "2c", 0, 0, 0.5]], "relaxed_in": "r²SCAN", "starting_structure": "a calculated one from the Alexandria database"}, "ground_state": {"method": "r²SCAN", "program": "dft", "energy_above_hull_meV_per_atom": 48, "magnetic_order": "none"}, "notes_on_the_results": {"notes": ["The free electrons' plasma energy is 7.13 eV (7.7 at 27° from a, 7.5 along b and 6.2 at 42° from c). The plasmon is given for light polarised in the direction in which the crystal conducts best. That polarisation's ε₁ first rises through zero at 2.86 eV, but with an ε₂ of 5.8 that is too damped to count as a plasmon. The lowest zero that is sharp, or has little loss, is the plasmon at 12.95 eV.", "Up to 8 eV, the mean ε₂ of the transitions between bands has a local peak of 8.3 at 3.5 eV. For light polarised in the direction in which the crystal conducts best, the ε₂ of the transitions between bands is already over 1 at 0.3 eV, the lowest energy that is looked at, so no onset is given. A clear window, in which it stays under 1 just above the plasmon, is looked for only where the plasmon lies under 5 eV.", "Between 0.5 and 5 eV, a small sphere of it in water absorbs with its most prominent peak at 2.42 eV, where its cross-section for each volume is 50 μm² per μm³ and ε is −3.5 + 5.0i for the polarisation that absorbs most. By 5 eV that cross-section has risen further, to 72. The sphere's plasmon needs ε₁ near −3.5 and a small ε₂.", "From 2.87 eV to 4.30 eV, ε₁ is negative for one polarisation and positive for another, and that is the widest of several such stretches. But to count as hyperbolic it has to be larger in size than ε₂ in both, and no such range is 0.05 eV wide. Within that stretch it comes nearest at 3.54 eV, where ε is −0.68 + 8.1i along b and 0.74 + 8.4i at 3° from a."]}, "run_times": {"this_property": ["r²SCAN single point with independent-particle optics (10 atoms, 420 k-points, 210-point k-mesh for the optics, 133 bands, k·p interpolation between the k-points): 3.0 min on 4 vCPUs (AMD EPYC)."]}}